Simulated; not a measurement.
{"film": "Ru", "face": "Ru(0001)", "precursor": "[RuCl2(CO)3]2", "co_reactants": ["SiH4"], "about": "A calculated cycle of thermal atomic layer deposition (ALD), in growth on one face of the film itself, so it says nothing of nucleation on another material. Its values are calculated, and use a measurement only where they say so. The precursor and the process may never have been tried, and volatility wasn't calculated. * marks an adsorbed species, (g) a gas and (s) a solid. Formulas show which atoms are joined, and no multiple bonds.", "caveat": "In rev-vdW-DF2's tests of this slab with Cl, CO and an adatom, a finer k-mesh than the energies' moved an energy of adsorption by up to 0.01 eV (0.5%), a wider cell (where the site was the same) by 0.01 eV (0.6%), and more held layers by 0.07 eV (3.3%), where the percentages are of those energies' mean size.", "series": ["Thermal ALD on Ru(0001) with SiH4, in which the metal's precursor changes", "Thermal ALD on Ru(0001) from [RuCl2(CO)3]2, in which the co-reactant changes", "Thermal ALD from [RuCl2(CO)3]2 and SiH4, in which the film or its face changes"], "conditions": "[RuCl2(CO)3]2 at 10 Pa for 2 s, then SiH4 at 100 Pa for 10 s, each followed by 5 s in vacuum. Single RuCl2(CO)3 units are in equilibrium with larger molecules, which are taken to land as such units with no barrier.", "method": {"slab": "The slab was cut from the crystal at rev-vdW-DF2's lattice (a = 2.711, c = 4.276 Å), and is 6.4 Å thick, with its lowest 50% of atoms held.", "dft": "Plane-wave PAW DFT in our DFT code. Each adsorbed fragment and each step was calculated alone on a slab about 11 to 14 Å wide. Learned potentials proposed poses and paths, and rev-vdW-DF2 gave the structures and the adsorbates' harmonic vibrations. r²SCAN+rVV10, optB88-vdW and RPBE are single points on those. optB88-vdW is close kin to rev-vdW-DF2, so their agreement shows little. RPBE has no dispersion, and can leave a molecule unbound on those structures, which acts as a false barrier to its landing, so its kinetics means little for bulky precursors.", "network": "The steps were listed by rule: the loss of each ligand, the scissions of small fragments, chosen transfers of H and of ligands, and the ways to volatile products. A step outside that list may be faster. A metal complex or silane that any of our cycles doses is taken only in the pose in which it lands, even where a step makes it on the face. Some have a form that is lower by 0.2 to about 2 eV, so such a step can be far too slow. No step here joins C* to C2*, which can matter. ", "rates": "Harmonic transition-state theory, on the adsorbates' own modes less a saddle's lowest, with those under 50 cm⁻¹ raised to that, and ideal gases with their full entropy. There's no tunnelling, and equivalent paths count once. Diffusion and a molecule's landing in its adsorbed state are assumed to have no barrier. An atom joins or leaves a solid, with no barrier, as a bare adatom. On a flat face a lone one usually lies well above the solid, so the last ligand may leave more easily at a real step or island. A metal atom can also do so with one of the face's O, as at a kink, and in a further run with one halogen. Either can give etching, which may or may not be real. Where DFT's layers of a compound film's own elements, or of Al or Zn, gather into islands, atoms also pass straight between those and the solids, which can speed etching as well as growth, though a step's values are a lone adatom's. Other atoms first have to leave theirs.", "simulation": "Our own mean-field rate equations, with 15 sites a nm² and nothing fitted to measurements, ran from the clean face for up to 100 cycles. Residues can go on building up for thousands, so even a growth that isn't marked as still changing may later fall, or stop. By-products never return, one with a metal, Si or B but no C or H leaves no faster than its vapour pressure in that functional allows (where it isn't also a reactant, and the calculated solids and 100 Pa of O2 can make it up; RPBE's is often many powers of ten above the others', and can give false etching), and the face keeps its structure. In a cycle, residues stay on top and block the face, and a solid that their chemical potentials favour is only noted. The precursor was also run by itself, on the steps that all its cycles on this face share, and once more with its metal's carbides, nitrides, oxides and phosphides free to grow and one atomic layer of the film within reach. Any carbon of its own can also become graphite, with no barrier, in a third such run, and in no other. In those three its own O, and its N except on a nitride, are crowded as its other fragments are. No other solid has a surface of its own, so the model can miss the growth of an oxide that ends a real window. The cycles ended sooner only where they repeated exactly, or were very slow to integrate. Any others are marked as still changing if their deposit varied by over 5% plus 0.005 atoms a nm² in the last 30, unless they swing. A swing's mean can depend on the time steps. Si or B that nothing takes up stays adsorbed, so its dose limits itself by assumption. Bare foreign adatoms that are under 1e-20 a site name no solid, unless the face also holds islands of them, or bare carbon chains. A gas whose solids weren't calculated is assumed to have another halide's vapour pressure: RuCl3 takes RuI3's. In rev-vdW-DF2 at 300 °C, 37 pairs of one metal's like chlorides, bromides and iodides, of which at least one was under 100 Pa, differed by a mean 0.8 powers of ten (6% of the free energy of vaporisation), and Mo's and Rh's fluorides by up to 4.", "crowding": "A fragment's binding weakens as in DFT's layers of it, or of one with the same two or more atoms other than H, and steeply beyond the densest, which a small cell can make too sharp for a large ligand. Any other, and NH3, is raised by the layer's spreading pressure times its van der Waals footprint, and if it's volatile by at most its binding. Any attraction in DFT's layers is left out, unless single atoms gather into islands. A gas with a calculated vapour pressure counts as volatile above 1e-4 Pa, a sharp switch that can itself start or stop the growth. Only this cycle's own layers lend their curves, so another cycle on this face may crowd the same fragment differently. A molecule that may lie on top of the layer takes almost no room, so one that evaporates slowly can pile up past a layer. A metal complex's saddle is raised as its reactants are, and any other by the mean of its two sides. There are no hydrogen bonds between unlike species, so NH3 and H2O are hindered too much. In 5678 of our rev-vdW-DF2 calculations of a fragment or a saddle in a layer of another, made after this rule was chosen, the mean rise was 0.52 eV, and 0.80 eV by this rule, whose mean error was 0.50 eV (77% of the rises' mean size). 40% of those layers were of O, CO, Cl or F, and 75% on pure metals. A full layer can jam, since a step's products need their whole size in it, which can give a false lack of growth. Growth can be very sensitive to those sizes: making one residue 7% smaller cut one cycle's a hundredfold, and giving fragments that differ only in H their own sizes, in place of one, moved some onsets by over 200 K, in several functionals alike. The model also assumes that H crowds only H, that bare metal atoms crowd only each other, that a co-reactant's own O, N, halogen, Si, B, Al or Zn species crowd only each other (but for O beside a halide or oxide precursor), and that all the rest crowd each other. In DFT's layers those groups do crowd each other. The assumption stands in for a real layer's defects and for reactions on top of it, so the groups' amounts can add up to more than a real face holds. One further run has a single group."}, "checks_against_measurements": ["This model missed our pass mark against published processes (70% of each outcome right, and temperatures within 50 K, better than guessing their median and 75% in order). So did an earlier version, whose cases guided its changes. It ran at its own doses, on flat faces, and is fitted to no case, but wasn't built blind to any. Growth counted, self-limited or not, at any temperature that the paper tried, unless one foreign solid stayed favoured. The figures are rev-vdW-DF2's. Its new cases are too few for a pass. Of 6 processes that grew the metal, it grew it in 3, but all of those are just old cases with one more dose. In 6 that grew an oxide or a nitride, it grew no metal, but nothing else either. For 7 precursors, its temperatures of decomposition were a mean 219 K from the published ones (42% of the absolute temperature; +162 K with its sign), or 120 K (23%; +40 K) if their carbon can become graphite, against 85 K for guessing their median. Many of the published ones are only upper bounds, and one is disputed. On the old cases, which are no test of the changes, it grew the metal in 19 of the 24 that did (RPBE in 4, and rev-vdW-DF2 in 2 if every adsorbate crowds every other), and wrongly in 3 of the 11 that didn't. It was off by 78 K (16%; +58 K) in 18 lowest reported temperatures of growth, against 47 K for guessing, and by 267 K (50%; +255 K) in 8 of decomposition, or 126 K (24%; +37 K) with graphite, against 86 K. Temperatures outside 50 to 650 °C count as those ends, and without graphite 9 of the 15 precursors didn't decompose below 650 °C. Most of the processes that grew the metal burn the ligands of Ru, Rh or Ir, and none confirms the model's growth from a chloride, or of a silicide or an aluminide.", "Against the tabulated enthalpies of 26 whole reactions of 12 precursors (halides, carbonyls and RuO₄), for each molecule of precursor, the mean absolute error was 1.57 eV (47% of the mean size) in rev-vdW-DF2, 1.59 (47%) in r²SCAN+rVV10, 1.94 (57%) in optB88-vdW and 1.76 (52%) in RPBE. Every one was too far uphill in every method, so the methods' spread doesn't show this error. VASP repeated three of them in all but RPBE, and was a further 0.05 to 0.36 eV uphill (2% to 13% of the error). In rev-vdW-DF2, 93 differences between them of over 0.3 eV (5.1 on average) were 15% off, and 95% had the right sign. So rev-vdW-DF2 missed our pass mark (0.5 eV and 15%). For 3 that burn two precursors' ligands, the mean absolute error was 5.53 eV (8.9% of the mean size) in rev-vdW-DF2, 4.46 (7.1%) in r²SCAN+rVV10, 5.67 (9.1%) in optB88-vdW and 4.88 (7.8%) in RPBE. So rev-vdW-DF2 missed our pass mark (the same).", "Against 15 barriers of small molecules on Ru, Rh, Ir and NiAl, derived from measurements (three are those of functionals that match molecular beams, one of them RPBE), the mean absolute error was 0.41 eV (46% of the mean size) in rev-vdW-DF2, 0.50 (55%) in r²SCAN+rVV10, 0.35 (39%) in optB88-vdW and 0.16 (18%) in RPBE. On average rev-vdW-DF2 put the 7 from the gas 0.56 eV (77%) too low, the 5 splittings on the surface 0.29 eV (31%) too low and the 3 recombinations 0.28 eV (22%) too high. In rev-vdW-DF2, 29 differences between them of over 0.2 eV (0.87 on average) were 58% off, and 86% had the right sign. So rev-vdW-DF2 missed our pass mark (0.2 eV and 25%, with differences under 50% off and 85% right in sign). RPBE met it. Trends between faces are barely tested. No measured case had a halogen, a precursor or a large ligand, or was on Mo or a silicide.", "Against 9 binding energies of H, O and small molecules on Ru, Rh and Ir, derived from measurements, the mean absolute error was 0.33 eV (29% of the mean size) in rev-vdW-DF2, 0.49 (43%) in r²SCAN+rVV10, 0.33 (29%) in optB88-vdW and 0.29 (25%) in RPBE. In rev-vdW-DF2, all of them were too strong. RPBE's error is mostly that of NH₃ and two alkanes, which it binds too weakly or not at all. In rev-vdW-DF2, 7 differences between them of over 0.2 eV (0.61 on average) were 25% off, and 100% had the right sign. So rev-vdW-DF2 missed our pass mark (0.2 eV and 25%, with differences under 50% off and 85% right in sign). Trends between faces are barely tested. No measured case had a halogen, a precursor or a large ligand, or was on Mo or a compound."], "this_network": {"fragments": 64, "steps": {"with a saddle": 85, "with no saddle on their lowest proposed path": 6, "with an estimated top": 8, "dropped, since a fragment of theirs falls apart by itself": 5}, "layers": 15}, "how_steps_are_given": "Each functional's list is the reaction energy and the barrier (electronic, in eV), and log10 of the rate constant per second at 200, 300 and 400 °C. All are for the bare face, and count from reactants that lie apart, so crowding changes them. A rate is the constant times each reactant's coverage, and a landing's is for one site at its dose's pressure. The bonds and the prefactor are rev-vdW-DF2's, and the prefactor goes with the electronic barrier at 300 °C. The lists of fastest steps rank only scissions, chosen transfers and desorption, and not additions or most other reverse steps, which may be faster.", "cycle": {"simulation": "rev-vdW-DF2's at 250 °C", "outcome": "self-limited growth", "its last cycle's balance for each Ru atom, to two figures, without traces but with side reactions, which an endless supply of gas can make huge": "0.4 [RuCl2(CO)3]2(g) + 0.21 RuCl2(CO)3(g) + 0.81 SiH4(g) → Ru(s) + 0.17 SiCl4(g) + 0.049 SiHCl3(g) + 0.56 SiCl2(g) + 3 CO(g) + 1.6 H2(g)", "doubt": "For its gases to leave at 250 °C, the model's crowding has to weaken their binding: SiCl2's by at least 1.4 eV. On a real face they may stay, or react in another way.", "route": "One closed route along that cycle's net flows, for one unit of Ru. Others run beside it, so its net reaction needn't be the balance.", "net": {"reaction": "1/2 [RuCl2(CO)3]2(g) + SiH4(g) → Ru(s) + SiCl2(g) + 3 CO(g) + 2 H2(g)", "electronic energy, and free energy at 200, 300 and 400 °C with each gas at 1 bar, in eV": {"rev-vdW-DF2": [2.97, -0.4, -1.03, -1.66], "r²SCAN+rVV10": [3.57, 0.2, -0.43, -1.06], "optB88-vdW": [3.02, -0.35, -0.98, -1.61], "RPBE": [2.56, -0.81, -1.44, -2.07]}, "agreement": "The functionals agree on the sign at 300 °C, where they differ by up to 1.01 eV, or 104% of its mean size.", "by_other_methods": {"about": "Enthalpy at 298 K, partly from measurement. The gases and the solid's free atoms are in each method, in Gaussians, with rev-vdW-DF2's vibrations. The atoms condense by their elements' measured enthalpies of sublimation (CRC Handbook, 2000), and a compound forms from its elements in rev-vdW-DF2. It has no spin–orbit coupling, whose lowering of a heavy atom would put deposition further downhill. No rate or simulation uses it. Against the tabulated enthalpies of 12 reductions of gaseous halides and oxides by H₂, the mean absolute error was 0.46 eV (20% of the mean size) in ωB97M-V, 0.55 (23%) in ωB97M(2) and 0.35 (15%) in CCSD(T). So ωB97M-V missed our pass mark (0.5 eV and 15%). On the 26 reactions by which the slabs' methods were checked, the mean absolute error was 0.72 eV (21% of the mean size) in ωB97M-V, 0.85 (25%) in ωB97M(2) and 0.32 (9.4%) in CCSD(T). On the 3 that burn ligands, the mean absolute error was 1.68 eV (2.7% of the mean size) in ωB97M-V, 1.68 (2.7%) in ωB97M(2) and 0.32 (2.1%) in CCSD(T) (on the 1 that gave a value). No scored case had Rh or Ir.", "enthalpy_at_25_°C_eV": {"CCSD(T)": 2.07, "ωB97M-V": 1.6, "ωB97M(2)": 2.48}}}, "doses": [{"dose": "[RuCl2(CO)3]2", "sum": "1/2 [RuCl2(CO)3]2(g) + Si* → Ru(s) + SiCl2(g) + 3 CO(g)", "steps": [{"step": "[RuCl2(CO)3]2(g) → 2 RuCl2(CO)3*", "times": "1/2", "rev-vdW-DF2": [-7.79, 0.0, 3.6, 3.4, 2.5], "r²SCAN+rVV10": [-8.65, 0.0, 3.6, 3.5, 3.3], "optB88-vdW": [-7.53, 0.0, 3.6, 3.5, 2.9], "RPBE": [-4.23, 0.0, 0.7, -1.3, -2.7]}, {"step": "RuCl2(CO)3* → RuCl2(CO)2* + CO*", "note": "In DFT further bonds parted beyond its top.", "rev-vdW-DF2": [-0.64, 0.2, 10.5, 10.9, 11.1], "r²SCAN+rVV10": [-0.75, 0.15, 11.0, 11.3, 11.5], "optB88-vdW": [-0.64, 0.2, 10.5, 10.9, 11.1], "RPBE": [-0.65, 0.19, 10.6, 11.0, 11.2], "bonds_at_the_saddle": "Ru–C 3.13 Å", "log10_prefactor": 12.7}, {"step": "RuCl2(CO)2* → RuCl2(CO)* + CO*", "rev-vdW-DF2": [0.32, 0.51, 8.2, 9.2, 9.8], "r²SCAN+rVV10": [0.33, 0.54, 7.9, 8.9, 9.6], "optB88-vdW": [0.36, 0.52, 8.2, 9.1, 9.8], "RPBE": [0.26, 0.52, 8.1, 9.1, 9.7], "bonds_at_the_saddle": "Ru–C 3.18 Å", "log10_prefactor": 13.7}, {"step": "RuCl2(CO)* → RuCl2* + CO*", "rev-vdW-DF2": [-0.4, 0.15, 11.1, 11.4, 11.7], "r²SCAN+rVV10": [-0.45, 0.12, 11.4, 11.7, 11.9], "optB88-vdW": [-0.48, 0.1, 11.7, 11.9, 12.1], "RPBE": [-0.68, 0.0, 12.7, 12.7, 12.8], "bonds_at_the_saddle": "Ru–C 2.41 Å", "log10_prefactor": 12.7}, {"step": "RuCl2* → RuCl* + Cl*", "rev-vdW-DF2": [-0.32, 0.3, 9.5, 10.0, 10.4], "r²SCAN+rVV10": [-0.29, 0.32, 9.3, 9.9, 10.3], "optB88-vdW": [-0.29, 0.33, 9.2, 9.8, 10.2], "RPBE": [-0.48, 0.38, 8.6, 9.3, 9.8], "bonds_at_the_saddle": "Ru–Cl 3.02 Å", "log10_prefactor": 12.7}, {"step": "RuCl* → Ru* + Cl*", "rev-vdW-DF2": [-0.14, 0.43, 7.8, 8.6, 9.1], "r²SCAN+rVV10": [-0.18, 0.39, 8.2, 8.9, 9.4], "optB88-vdW": [-0.07, 0.47, 7.3, 8.2, 8.8], "RPBE": [0.21, 0.77, 4.1, 5.5, 6.5], "bonds_at_the_saddle": "Ru–Cl 2.69 Å", "log10_prefactor": 12.3}, {"step": "CO* → CO(g)", "times": "3", "rev-vdW-DF2": [2.03, 2.03, -5.3, -1.7, 0.8], "r²SCAN+rVV10": [2.22, 2.22, -7.3, -3.4, -0.6], "optB88-vdW": [1.99, 1.99, -4.8, -1.3, 1.1], "RPBE": [1.65, 1.65, -1.2, 1.7, 3.7], "log10_prefactor": 16.2}, {"step": "Cl* + Si* → SiCl*", "rev-vdW-DF2": [0.36, 0.82, 4.5, 6.0, 7.1], "r²SCAN+rVV10": [0.42, 0.92, 3.4, 5.1, 6.3], "optB88-vdW": [0.31, 0.78, 4.9, 6.3, 7.3], "RPBE": [-0.06, 0.7, 5.8, 7.0, 8.0], "bonds_at_the_saddle": "Si–Cl 2.53 Å", "log10_prefactor": 13.2}, {"step": "SiCl* + Cl* → SiCl2*", "rev-vdW-DF2": [0.84, 0.92, 3.1, 4.8, 6.1], "r²SCAN+rVV10": [0.92, 1.0, 2.3, 4.2, 5.5], "optB88-vdW": [0.77, 0.87, 3.7, 5.3, 6.4], "RPBE": [0.71, 0.83, 4.1, 5.6, 6.7], "bonds_at_the_saddle": "Cl–Si 2.55 Å", "log10_prefactor": 13.0}, {"step": "SiCl2* → SiCl2(g)", "rev-vdW-DF2": [3.36, 3.36, -17.9, -11.9, -7.7], "r²SCAN+rVV10": [3.9, 3.9, -23.8, -16.7, -11.8], "optB88-vdW": [3.27, 3.27, -17.0, -11.1, -7.0], "RPBE": [2.49, 2.49, -8.7, -4.3, -1.3], "log10_prefactor": 17.6}, {"step": "Ru* → Ru(s)", "reaction_energy_eV": {"rev-vdW-DF2": -1.34, "r²SCAN+rVV10": -1.37, "optB88-vdW": -1.26, "RPBE": -1.24}}]}, {"dose": "SiH4", "sum": "SiH4(g) → 2 H2(g) + Si*", "steps": [{"step": "SiH4(g) → SiH2* + 2 H*", "note": "No minimum was found for SiH4*, whose pieces stand for it.", "rev-vdW-DF2": [-3.37, 0.0, 5.2, 5.1, 5.1], "r²SCAN+rVV10": [-3.84, 0.0, 5.2, 5.1, 5.1], "optB88-vdW": [-3.06, 0.0, 5.2, 5.1, 5.1], "RPBE": [-2.54, 0.0, 5.2, 5.1, 5.1]}, {"step": "SiH2* → SiH* + H*", "rev-vdW-DF2": [-0.13, 0.01, 13.0, 13.1, 13.1], "r²SCAN+rVV10": [-0.11, 0.02, 13.0, 13.1, 13.1], "optB88-vdW": [-0.11, 0.02, 13.0, 13.1, 13.1], "RPBE": [-0.09, 0.03, 13.0, 13.1, 13.1], "bonds_at_the_saddle": "Si–H 2.31 Å", "log10_prefactor": 13.2}, {"step": "SiH* → Si* + H*", "rev-vdW-DF2": [-0.24, 0.1, 12.5, 12.6, 12.7], "r²SCAN+rVV10": [-0.25, 0.11, 12.4, 12.5, 12.6], "optB88-vdW": [-0.18, 0.14, 12.0, 12.2, 12.4], "RPBE": [-0.11, 0.19, 11.5, 11.8, 12.0], "bonds_at_the_saddle": "Si–H 2.09 Å", "log10_prefactor": 13.5}, {"step": "2 H* → H2*, with no saddle by assumption", "times": "2", "note": "Many starts of H2* fell apart as they relaxed on the learned potential PET-MAD, so the simulation lets it split and rejoin with no saddle, beside any path that has one. DFT didn't test that.", "reaction_energy_eV": {"rev-vdW-DF2": 0.71, "r²SCAN+rVV10": 0.77, "optB88-vdW": 0.67, "RPBE": 0.66}}, {"step": "H2* → H2(g)", "times": "2", "rev-vdW-DF2": [0.52, 0.52, 9.1, 9.9, 10.5], "r²SCAN+rVV10": [0.69, 0.69, 7.3, 8.5, 9.3], "optB88-vdW": [0.44, 0.44, 9.9, 10.6, 11.1], "RPBE": [0.28, 0.28, 11.6, 12.0, 12.3], "log10_prefactor": 14.5}]}]}, "competing_reactions": {"fastest_steps_of_each_reactant_and_ligand": {"RuCl2(CO)3*": [{"step": "RuCl2(CO)3* → RuCl(CO)3* + Cl*", "note": "In DFT further bonds parted beyond its top.", "rev-vdW-DF2": [-0.9, 0.03, 12.0, 12.1, 12.1], "r²SCAN+rVV10": [-1.03, 0.02, 12.1, 12.1, 12.1], "optB88-vdW": [-0.8, 0.03, 12.0, 12.0, 12.1], "RPBE": [-0.64, 0.01, 12.2, 12.2, 12.2], "bonds_at_the_saddle": "Ru–Cl 3.18 Å", "log10_prefactor": 12.3}, {"step": "RuCl2(CO)3* → RuCl2(CO)2* + CO*", "values": "as above"}, {"step": "RuCl2(CO)3* + Si* → RuCl(CO)3* + SiCl*", "note": "Its top isn't a converged saddle, but is held where a learned potential's was. In DFT further bonds parted beyond its top.", "rev-vdW-DF2": [-0.53, 0.56, 6.2, 7.2, 7.9], "r²SCAN+rVV10": [-0.61, 0.51, 6.7, 7.6, 8.3], "optB88-vdW": [-0.48, 0.61, 5.6, 6.7, 7.5], "RPBE": [-0.7, 0.65, 5.2, 6.4, 7.2], "log10_prefactor": 12.1}, {"step": "RuCl2(CO)3* → RuCl2(CO)3(g)", "rev-vdW-DF2": [4.84, 4.84, -33.4, -24.5, -18.3], "r²SCAN+rVV10": [5.38, 5.38, -39.2, -29.3, -22.4], "optB88-vdW": [4.75, 4.75, -32.5, -23.7, -17.6], "RPBE": [2.7, 2.7, -10.6, -5.7, -2.3], "log10_prefactor": 18.0}], "CO*": [{"step": "CO* → CO(g)", "values": "as above"}, {"step": "CO* → C* + O*", "rev-vdW-DF2": [-0.25, 2.03, -8.7, -5.1, -2.5], "r²SCAN+rVV10": [-0.44, 2.07, -9.1, -5.4, -2.8], "optB88-vdW": [-0.18, 2.13, -9.8, -5.9, -3.2], "RPBE": [0.21, 2.42, -12.9, -8.5, -5.4], "bonds_at_the_saddle": "C–O 1.77 Å", "log10_prefactor": 12.8}]}, "the_precursor_alone": {"about": "One dose and purge of the precursor on the clean face at 400 °C, in rev-vdW-DF2's simulation.", "gases_given_off_less_taken_up_per_nm2": {"CO(g)": 67, "RuCl2(CO)3(g)": -22, "Cl2(g)": 18, "[RuCl2(CO)3]2(g)": -0.29, "RuCl3(g)": 0.028}, "left_on_each_nm2": {"Cl*": 7.8}, "doubt": "For its gases to leave at 400 °C, the model's crowding has to weaken their binding: Cl2's by at least 2.9 eV. On a real face they may stay, or react in another way.", "one_of_its_routes": "RuCl2(CO)3(g) → Ru(s) + Cl2(g) + 3 CO(g)", "steps": [{"step": "RuCl2(CO)3(g) → RuCl2(CO)3*", "rev-vdW-DF2": [-4.84, 0.0, 1.3, 2.9, 3.6], "r²SCAN+rVV10": [-5.38, 0.0, 0.2, 2.0, 3.1], "optB88-vdW": [-4.75, 0.0, 0.9, 2.5, 3.5], "RPBE": [-2.7, 0.0, 3.7, 3.7, 3.6]}, {"step": "RuCl2(CO)3* → RuCl2(CO)2* + CO*", "values": "as above"}, {"step": "RuCl2(CO)2* → RuCl2(CO)* + CO*", "values": "as above"}, {"step": "RuCl2(CO)* → RuCl2* + CO*", "values": "as above"}, {"step": "RuCl2* → RuCl* + Cl*", "values": "as above"}, {"step": "RuCl* → Ru* + Cl*", "values": "as above"}, {"step": "CO* → CO(g)", "times": "3", "values": "as above"}, {"step": "2 Cl* → Cl2(g)", "note": "No minimum was found for Cl2*, whose pieces stand for it.", "rev-vdW-DF2": [5.22, 5.22, -38.9, -29.4, -22.7], "r²SCAN+rVV10": [5.78, 5.78, -44.9, -34.3, -26.9], "optB88-vdW": [5.14, 5.14, -38.1, -28.7, -22.1], "RPBE": [4.19, 4.19, -28.0, -20.4, -15.0], "log10_prefactor": 16.5}, {"step": "Ru* → Ru(s)", "values": "as above"}]}, "by_thermodynamics": {"about": "Each reactant's most favourable overall reaction by itself or with the film, whatever its rate, among the calculated solids and this network's gases, by rev-vdW-DF2's free energy at 300 °C.", "[RuCl2(CO)3]2": {"reaction": "[RuCl2(CO)3]2(g) → 2 Ru(s) + 3 C(s) + 3 CO2(g) + 2 Cl2(g)", "electronic energy, and free energy at 200, 300 and 400 °C with each gas at 1 bar, in eV": {"rev-vdW-DF2": [2.17, -0.09, -0.54, -0.97], "r²SCAN+rVV10": [2.83, 0.57, 0.13, -0.3], "optB88-vdW": [2.59, 0.33, -0.11, -0.54], "RPBE": [2.49, 0.23, -0.21, -0.65]}, "agreement": "The functionals disagree on the sign at 300 °C, where they differ by up to 0.67 eV, or 271% of its mean size."}, "SiH4": {"reaction": "Ru(s) + SiH4(g) → RuSi(s) + 2 H2(g)", "electronic energy, and free energy at 200, 300 and 400 °C with each gas at 1 bar, in eV": {"rev-vdW-DF2": [-1.39, -1.91, -2.01, -2.11], "r²SCAN+rVV10": [-1.5, -2.02, -2.12, -2.22], "optB88-vdW": [-1.15, -1.67, -1.76, -1.87], "RPBE": [-1.21, -1.73, -1.83, -1.93]}, "agreement": "The functionals agree on the sign at 300 °C, where they differ by up to 0.36 eV, or 19% of its mean size."}}, "decomposition_in_the_gas": {"method": "Single points in Gaussian bases in our DFT code, on PBE0-D3(BJ) structures, for the single steps that a search with the learned potential OrbMol-v2 found likeliest. Saddles have transition-state theory's rates, and bonds that break without one a ceiling, from rejoining at every collision. The rates are for 10 Pa of the vapour in 100 Pa of N2, and are forward ones alone, so less is lost where the products rejoin. Surfaces, chains and routes of several steps aren't counted, and can be far faster. Against 5 measured rates of silanes' and aluminium alkyls' eliminations at high pressure, the rates were off by a mean factor of 18.1 in ωB97M-V, 19.8 in PBE0-D3(BJ) and 86.0 in r²SCAN-D4. As free-energy barriers, in ωB97M-V, 8 differences between them of over 0.2 eV (0.68 on average) were 29% off, and 100% had the right sign. So ωB97M-V missed our pass mark (tenfold, with differences under 50% off and 85% right in sign). No transition metal's rate was checked, nor the slowing at low pressure. These rates aren't in the simulation.", "[RuCl2(CO)3]2": {"fastest_at_400_°C": "Ru2Cl4(CO)6 → Ru2Cl4(CO)5 + CO", "doubts": ["Some of these results are doubtful; see the notes after them."], "log10 of a ceiling on the calculated channels' forward rate per second at 200, 300 and 400 °C": {"ωB97M-V": [6.9, 6.8, 6.8], "PBE0-D3(BJ)": [6.9, 6.8, 6.4], "r²SCAN-D4": [6.8, 6.8, 6.2], "ωB97M(2)": [6.9, 6.8, 6.8], "CCSD(T)": [6.9, 6.8, 6.8]}, "note": "The rate also counts the bridged molecule's own channels, which fade as it splits, so it can fall with temperature.", "notes_on_the_results": {"doubts": ["The splitting of Ru2Cl4(CO)6 isn't counted as decomposition. In ωB97M-V, under 0.1% of the formula units in 10 Pa are single RuCl2(CO)3 at 100 °C, and 6.03% at 400 °C. The total lacks their reactions with each other, and the oligomers' own channels, but for a neutral ligand's loss."]}}, "SiH4": {"fastest_at_400_°C": "SiH4 → SiH2 + H2", "doubts": ["This molecule is one of the check's. At 837 °C and high pressure, ωB97M-V's rate for single molecules is 7.4 times too slow."], "log10 of the calculated channels' forward rate per second at 200, 300 and 400 °C": {"ωB97M-V": [-13.9, -9.4, -6.3], "PBE0-D3(BJ)": [-14.8, -10.2, -6.9], "r²SCAN-D4": [-15.2, -10.5, -7.2], "ωB97M(2)": [-14.9, -10.2, -7.0], "CCSD(T)": [-14.4, -9.8, -6.7]}}}}, "simulated_growth": {"about": "Simulated every 25 °C. Growth is the metal's atoms a nm² in the last cycle, and counts from 0.15. It's unlimited, as in chemical vapour deposition, if it's over 30 or if a dose of the precursor by itself still deposits over a quarter as much after 200 to 1,900 s of it, on the shared steps, which lack any traps or routes that this cycle's add. That deposit may then still be changing, by tenfold or more. What one reactant deposits otherwise is named at about that share, and etching is a net loss of the metal. Such rates assume an endless supply of gas. Self-limited growth needn't be saturated, since the cycle may clear the residues that stop a reactant by itself. A window is where growth is self-limited, the metal's share of the deposit is within 9 at.% of the film's, the precursor doesn't go on depositing with its residues, and no foreign solid is named. One is named only if it's favoured at the end of every dose (in unlimited growth, of the precursor's), among the elements and the incomplete set of compounds, nearly all binary, that were calculated. The face also has to hold over one atom a nm² of each of its foreign elements, even if only in whole ligands, so a solid may be favoured within a window too. Of several, the one that gains most for each of its atoms is named, though another may be more stable. All four functionals put every checked deposition from a halide, a carbonyl or RuO4 too far uphill, by about half of its enthalpy's mean size, so a lack of growth, or etching, may be false even where they agree.", "doubt": "The precursor's carbon has no sink in the model's main runs, so any that stays shuts the face, and limits the growth by assumption. A lack of deposition by the precursor alone, or a window's upper end, is therefore no sign that it's stable. In the other limit, if its carbon can also become graphite with no barrier, which may be too easy, the precursor alone first goes on depositing at 300 °C in rev-vdW-DF2. Only bare C atoms and chains become graphite, so any other fragments can jam the face, and delay that by over 100 K. RuCl3 (which is assumed to be as volatile as RuI3) leaves as fast as its vapour pressure in the model allows at 425 to 475 °C in rev-vdW-DF2; 375 to 550 °C in r²SCAN+rVV10; 425 to 525 °C in optB88-vdW. That rate is an upper bound, and the pressure can be several powers of ten off, so any etching, onset or end of growth there is unsure. Whether rev-vdW-DF2 has a window rests on which adsorbates are assumed to crowd each other.", "rev-vdW-DF2": {"°C": [100, 150, 200, 250, 300, 350, 400], "Ru in a cycle": [9.3, 13, 23, 23, 23, 25, 40], "Ru from the precursor alone, with no sink for its carbon": [0, 0, 0, 0.019, 0.3, 2.7, 18], "Ru from the precursor alone, if its residues can form solids, and its carbon graphite, with no barrier": [0, 0, 0, 0.019, 0.3, 2.7, 18], "C left in broken ligands by its first dose": [0, 0, 0, 0, 0, 0, 0]}, "r²SCAN+rVV10": {"outcomes": {"50 °C": "no growth of Ru, with solid Ru2Si3 favoured", "75 to 125 °C": "self-limited growth, with solid Ru2Si3 favoured", "150 to 175 °C": "self-limited growth", "200 °C": "self-limited growth, with solid RuSi favoured", "225 °C": "self-limited growth, with solid Ru4Si3 favoured", "250 to 425 °C": "self-limited growth", "450 to 650 °C": "unlimited growth"}, "°C": [100, 150, 200, 250, 300, 350, 400], "Ru in a cycle": [2.3, 14, 14, 20, 26, 25, 25], "Ru from the precursor alone, with no sink for its carbon": [0, 0, 0, 0, 0.011, 0.17, 1.4], "Ru from the precursor alone, if its residues can form solids, and its carbon graphite, with no barrier": [0, 0, 0, 0, 0.011, 0.17, 1.4], "C left in broken ligands by its first dose": [0, 0, 0, 0, 0, 0, 0], "at_50_°C_where_the_cycles_give_no_growth": {"left_on_each_nm2": {"H*": 11, "Si*": 10, "CO*": 6.4, "SiCl*": 3.6}, "most_limiting_step": "The face is still slowly filling with Cl, of which the doses remove less than they bring."}}, "optB88-vdW": {"outcomes": {"50 to 75 °C": "self-limited growth, with solid Ru2Si3 favoured", "100 °C": "self-limited growth, with solid RuSi favoured", "125 to 375 °C": "self-limited growth", "400 to 650 °C": "unlimited growth"}, "°C": [100, 150, 200, 250, 300, 350, 400], "Ru in a cycle": [11, 14, 22, 22, 22, 23, 34], "Ru from the precursor alone, with no sink for its carbon": [0, 0, 0, 0.0072, 0.14, 1.5, 12], "Ru from the precursor alone, if its residues can form solids, and its carbon graphite, with no barrier": [0, 0, 0, 0.0072, 0.14, 1.5, 12], "C left in broken ligands by its first dose": [0, 0, 0, 0, 0, 0, 0]}, "RPBE": {"outcomes": {"50 °C": "self-limited growth, with solid RuSi favoured", "75 °C": "self-limited growth, with solid Ru4Si3 favoured", "100 to 425 °C": "self-limited growth", "450 to 650 °C": "unlimited growth"}, "°C": [100, 150, 200, 250, 300, 350, 400], "Ru in a cycle": [13, 15, 18, 18, 19, 20, 22], "Ru from the precursor alone, with no sink for its carbon": [0, 0, 0, 0, 0.038, 0.3, 1.9], "Ru from the precursor alone, if its residues can form solids, and its carbon graphite, with no barrier": [0, 0, 0, 0, 0.038, 0.3, 1.9], "C left in broken ligands by its first dose": [0, 0, 0, 0, 0, 0, 0]}, "rev-vdW-DF2, if every adsorbate crowds every other": {"50 to 650 °C": "no growth of Ru, with solid Ru2Si3 favoured"}, "rev-vdW-DF2, if a metal atom can join or leave the film with one halogen, as at a kink": {"50 to 100 °C": "self-limited growth, with solid Ru2Si3 favoured", "125 °C": "self-limited growth, with solid RuSi favoured", "150 to 350 °C": "self-limited growth", "375 to 650 °C": "unlimited growth"}}, "one_simulated_cycle": {"about": "Cycle 3 of rev-vdW-DF2's simulation at 250 °C, on each nm². Only the largest amounts are given.", "doses": [{"dose": "[RuCl2(CO)3]2", "gases_given_off_less_taken_up": {"CO(g)": 68, "[RuCl2(CO)3]2(g)": -9.0, "SiCl2(g)": 8.5, "RuCl2(CO)3(g)": -4.8, "SiCl4(g)": 3.8, "Cl2(g)": 0.014}, "left_after_its_purge": {"Cl*": 8.7, "SiCl3*": 3.4}}, {"dose": "SiH4", "gases_given_off_less_taken_up": {"H2(g)": 36, "SiH4(g)": -18, "SiCl2(g)": 4.3, "SiHCl3(g)": 1.1, "SiH2Cl2(g)": 0.62, "SiH3Cl(g)": 0.018}, "left_after_its_purge": {"Si*": 16, "Cl*": 5.8}}]}, "simulated_window_up_to_400_°C": {"rev-vdW-DF2": "150 to 350 °C", "r²SCAN+rVV10": "150 to 175 and 250 to 400 °C", "optB88-vdW": "125 to 375 °C", "RPBE": "100 to 400 °C", "agreement": "All have one, and share 150 to 175 and 250 to 350 °C.", "rev-vdW-DF2, if every adsorbate crowds every other": "none", "rev-vdW-DF2, if a metal atom can join or leave the film with one halogen, as at a kink": "150 to 350 °C", "what the precursor's own deposition leaves of each window if its carbon can also become graphite with no barrier": {"rev-vdW-DF2": "150 to 350 °C", "r²SCAN+rVV10": "150 to 175 and 250 to 400 °C", "optB88-vdW": "125 to 375 °C", "RPBE": "100 to 400 °C"}, "solids_within_a_cycle": "At 250 °C rev-vdW-DF2 favours solid Ru2Si3 after SiH4, by 1.06 eV an atom. The model keeps such atoms on top, for another dose to remove, so a real film may be less pure, or that solid.", "self-limited growth, without the window's other conditions": {"rev-vdW-DF2": "50 to 350 °C", "r²SCAN+rVV10": "75 to 400 °C", "optB88-vdW": "50 to 375 °C", "RPBE": "50 to 400 °C"}}}